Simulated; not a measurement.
{"property": "capture of carriers at a defect's level", "host": "bixbyite In₂O₃", "formula": "In2O3", "space_group": "Ia-3", "defect": "Mg on a site of In next to Mg on a site of In", "symbol": "Mg_In–Mg_In", "level": "(+1/0)", "lies_on": "site 2 of In's 2 kinds (6 O at a mean 2.19 Å in the crystal) and site 2 of In's 2 kinds (6 O at a mean 2.19 Å in the crystal)", "series": ["Capture at the levels of Mg_In–Mg_In in bixbyite In₂O₃", "Capture at the (+1/0) level of Mg_In in bixbyite In₂O₃, alone and with a neighbouring defect"], "method": "Every value is calculated by DFT, and not measured, in our plane-wave PAW DFT code. Each is under its method's name: the screened hybrid HSE06; DD-r²SCAN, which is r²SCAN with a share of 1/ε∞ = 0.232 of unscreened exact exchange; the middle-range hybrid HISS; or plain r²SCAN, whose gap is too narrow. The cell has 160 sites, on r²SCAN's lattice, with one mean-value k-point and smooth cutoffs centred on 510 eV (HSE06 and HISS) and 540 eV (DD-r²SCAN and r²SCAN). Each charge's start came from a search of many sites, shapes and spins in r²SCAN and HSE06, on an earlier build. HSE06 relaxed those starts. To find two states that a downhill path joins, one charge's structure is then given the other charge and relaxed. Each method relaxed both states at those spins, and followed each along the line through the minima, with closed shells kept unpolarised. Lower electronic states were searched for at both minima's structures, and not at the other points. The points take a looser SCF tolerance than the default, which moved a test's energy by under 0.2 meV. Where the carrier leaves its orbital on the defect, the difference of the two curves is extended as a straight line. Levels have Kumagai and Oba's correction (Phys. Rev. B 89, 195205), and count from that method's own band edges. The ions beyond the cell are added, as a second vibration that a point charge displaces, to the relaxation energies, Huang–Rhys factors, light, barriers and cross-sections. Cross-sections follow Alkauskas, Yan and Van de Walle (Phys. Rev. B 90, 075202), on each method's anharmonic curves. All take HSE06's electron–phonon coupling with the bands within 26 meV of the edge, uncorrected for the cell's charge, and a point charge's Sommerfeld factor at HSE06's harmonic mean mass. That analysis is by our own code. There is no spin–orbit coupling, dispersion term, vibrational entropy or narrowing of the gap by vibrations.", "lab_check": {"result": "This kind missed most of the marks that were set before it was compared with measurements. Only its levels passed. The figures are HSE06's, mostly for Si, Ge and GaN, and no gate oxide or silicon nitride was checked.", "levels": "Passed in HSE06 and DD-r²SCAN, and missed in the other two. 55 of 57 were found, and missed by 0.13 eV on average (10% of the gap), and by up to 0.67. DD-r²SCAN's missed by 0.13, HISS's by 0.18 and r²SCAN's by 0.28. Differences within a host missed by 0.14 eV, which is 90% of their mean size, though those over 0.2 eV had the right sign in 93% of pairs. The only three in oxides (Ga₂O₃ and ZnO) were all about 0.4 eV too shallow (34 to 71% of their depth). HSE06's gaps of GaN and AlN are 8% too narrow, and the other hybrids' 5 to 16% too wide. Oxides' gaps may be further off.", "relaxation_energies": "Missed. 20 were too large by 0.17 eV on average (53% of the measured mean), as an offset and not a factor, and the other hybrids' were larger still. In GaN about 0.07 eV of that comes from how the measured ones are defined. Changes within a host were good to 28%, and those over 0.1 eV had the right sign in 96% of pairs. Ten phonon energies were 37% too low, largely as they leave out the ions beyond the cell.", "light": "Missed. All 16 energies were too low, by 0.45 eV on average (17%; DD-r²SCAN's missed by 12% and HISS's by 11%) and by up to 1.3 in ZnO, though changes over 0.2 eV within a host all had the right sign. Ten widths in GaN were within 11% on average, but their order was unreliable.", "cross_sections": "Missed badly. 30 of 44 got a value. The 16 that release under three times their relaxation energy were off by a median factor of 10, and by up to 10⁵. The other 14 were off by a median factor of about 6,000, and by up to 10¹⁰ or more, nearly all too low, as were all 7 at attractive centres.", "barriers": "Missed. The cross-sections' own had a value for only 11, which missed by 0.02 eV on average, or as much as their size. Of the 16 classical barriers on the curves, 8 were under 0.1 eV, and the rest were 0.12 to 2.3 eV. So a high barrier or a small cross-section here doesn't show that the real capture is slow."}, "known_error": "A random sample, of 69 levels of 25 defects, was repeated in HSE06 in a cell about twice as large, at one k-point. In gaps over 2 eV the levels moved by 0.3% of the gap on average, the relaxation energies by 1.5% of their mean and the barriers by 5% of theirs. In narrower gaps those were 1.3%, 7% and 27%, the last mostly in a few cases. Cross-sections typically moved under twofold, but at worst by over 10⁵ (in Ge). By the later, fuller set of those repeats, about one in nine distances between the minima, and one in seven Huang–Rhys factors, moved by 10% or more. Searching 26 crossings in all coordinates changed their barriers by about 20% of their mean, and lowered 5 by over 0.1 eV. In a small cell, VASP's HSE06 repeated 172 sums of the two relaxation energies to 0.3% of their mean in the wider gaps, and to 0.5% in the narrower. In one more it ended in another electronic state, and was 55% higher. A barrier that rests on an extended curve is rough. Searching 61 defects again, with three times the random moves, found a lower state at 7 of their 183 stable charges (4%).", "definitions": "Q is the mass-weighted distance along the straight line from the higher charge's minimum (x = 0) to the lower's (x = 1). A charge's relaxation energy is its energy at the other's structure above its own minimum. Its phonon energy is from the cell's curvature along Q about that minimum, and its Huang–Rhys factor counts the phonons in its relaxation. A barrier on the curves is the least classical energy at which the two states meet, with the carrier at its band's edge. Tunnelling or a crossing off the line can make a real activation energy far lower, and a repulsive centre's field adds to it. Marcus's is (released − λ)²/4λ, for the mean relaxation energy λ, where the two are within twofold. A capture is inverted if it releases more than the final charge's relaxation energy. Light's energies are vertical ones, between the level and that band's edge. They're given where they lie in the gap and both charges keep the carrier on the defect, and don't show that it glows. A width is at half height, for a Gaussian. It takes one vibration along the line for all those in the cell, and so is narrower than they would give wherever soft and stiff ones both take part. A cross-section is for direct capture by many phonons alone, into one final structure, and is the coefficient over √(3kT/m), with the density-of-states mass. It leaves out capture through excited or hydrogen-like states, other vibrations, Auger capture and light, so a real one can be far larger. The carrier is taken to be in its band, though many oxides trap holes by themselves. A host's atom between the sites, with an empty site beside it, has sometimes just swung aside by about 1 Å, with its bonds whole. A small v is a vacancy.", "notes_with_values_in_HSE06_unless_they_name_another_method": ["In this host HSE06 traps a hole with no defect, about 0.12 eV from its band's edge. So a defect binds one only by as much as its level is deeper than that.", "Some of these results are doubtful; see the notes after them."], "band_gap_eV": {"HSE06": 2.6, "DD-r²SCAN": 3.52, "HISS": 3.55, "r²SCAN": 1.67}, "level_above_valence_band_eV": {"HSE06": 0.46, "DD-r²SCAN": 0.98, "HISS": 0.9, "r²SCAN": 0.01}, "distance_between_the_minima_u½Å": {"HSE06": 2.77, "DD-r²SCAN": 3.09, "HISS": 3.5, "r²SCAN": 1.18}, "longest_move_of_an_atom_Å": {"HSE06": 0.17, "DD-r²SCAN": 0.2, "HISS": 0.28, "r²SCAN": 0.07}, "part_of_each_relaxation_energy_from_ions_beyond_the_cell_eV": 0.22, "states": [{"charge": 1, "net_spin_μB": 1, "structure_in_HSE06": "One Mg lies on a 6-fold site of In, with 5 O at 1.98 to 2.17 Å. One Mg lies on a 6-fold site of In, with 6 O at 2.05 to 2.11 Å. Those two atoms are 3.61 Å apart. Of the host's other atoms, these have drawn together: O–O from 2.96 to 1.48 Å. Of the host's other atoms, these have drawn apart: In–O from 2.23 to 3.06 Å.", "relaxation_is_a_rough_one_from_an_extended_curve_in": "HSE06 and r²SCAN", "relaxation_energy_eV": {"HSE06": 0.72, "DD-r²SCAN": 0.85, "HISS": 1.04, "r²SCAN": 0.32}, "phonon_energy_meV": {"HSE06": 26, "DD-r²SCAN": 27, "HISS": 26, "r²SCAN": 20}, "Huang_Rhys_factor": {"HSE06": 22.0, "DD-r²SCAN": 27.0, "HISS": 34.0, "r²SCAN": 7.9}}, {"charge": 0, "net_spin_μB": 0, "structure_in_HSE06": "One Mg lies on a 6-fold site of In, with 5 O at 1.99 to 2.17 Å. One Mg lies on a 6-fold site of In, with 6 O at 2.04 to 2.14 Å. Those two atoms are 3.47 Å apart. Of the host's other atoms, these have drawn together: O–O from 2.96 to 1.48 Å. Of the host's other atoms, these have drawn apart: In–O from 2.23 to 3.04 Å.", "relaxation_energy_eV": {"HSE06": 1.16, "DD-r²SCAN": 1.38, "HISS": 1.59, "r²SCAN": 0.42}, "phonon_energy_meV": {"HSE06": 34, "DD-r²SCAN": 35, "HISS": 35, "r²SCAN": 34}, "Huang_Rhys_factor": {"HSE06": 31.0, "DD-r²SCAN": 36.0, "HISS": 42.0, "r²SCAN": 8.8}}], "electron_capture": {"reaction": "Mg_In–Mg_In(+1) + e⁻ → Mg_In–Mg_In(0)", "centre": "attractive", "energy_released_eV": {"HSE06": 2.14, "DD-r²SCAN": 2.54, "HISS": 2.64, "r²SCAN": 1.65}, "barrier_rests_on_an_extended_curve_in": "r²SCAN", "barrier_on_the_curves_eV": {"r²SCAN": "0.4 to 0.6, by where the extension begins"}, "Marcus's_barrier_eV": {"HSE06": 0.38, "DD-r²SCAN": 0.46, "HISS": 0.33, "r²SCAN": 1.13}, "emitted_light_eV": {"HSE06": 0.98, "DD-r²SCAN": 1.16, "HISS": 1.05, "r²SCAN": 1.24}, "its_width_at_0_K_eV": {"HSE06": 0.52, "DD-r²SCAN": 0.54, "HISS": 0.55, "r²SCAN": 0.38}, "absorbed_light_that_frees_the_carrier_eV": {"DD-r²SCAN": 3.4}, "doubts_on_the_cross_section": "An attractive centre often captures much faster through its hydrogen-like states.", "direct_multiphonon_cross_section_at_300_K_cm²": {"HSE06": 1.2e-18, "DD-r²SCAN": 2.7e-19, "HISS": 8.1e-19}, "its_range_among_the_hybrids_in_decades": 0.6, "in_HSE06": {"coupling_eV_per_u½Å": 0.0045, "coupling_taken_at": "Mg_In–Mg_In(+1)", "Sommerfeld_factor_at_300_K": 7.3, "coefficient_at_300_K_cm³_per_s": 2.9e-11, "cross_section_cm²": {"150 K": 3.1e-19, "450 K": 2.7e-18}, "its_activation_energy_near_300_K_eV": 0.06}}, "hole_capture": {"reaction": "Mg_In–Mg_In(0) + h⁺ → Mg_In–Mg_In(+1)", "centre": "neutral", "energy_released_eV": {"HSE06": 0.46, "DD-r²SCAN": 0.98, "HISS": 0.9, "r²SCAN": 0.01}, "barrier_rests_on_an_extended_curve_in": "HSE06, DD-r²SCAN, HISS and r²SCAN", "barrier_on_the_curves_eV": {"HSE06": 0.03, "DD-r²SCAN": 0.0, "HISS": 0.02, "r²SCAN": 0.08}, "Marcus's_barrier_eV": {"HSE06": 0.06, "DD-r²SCAN": 0.0, "HISS": 0.03, "r²SCAN": 0.08}, "emitted_light_eV": {"DD-r²SCAN": 0.12}, "absorbed_light_that_frees_the_carrier_eV": {"HSE06": 1.63, "DD-r²SCAN": 2.36, "HISS": 2.49, "r²SCAN": 0.43}, "doubts_on_the_cross_section": "A value over 8.5e-15 cm² passes what s-wave scattering allows at 300 K, so it only shows that the capture is very fast.", "direct_multiphonon_cross_section_at_300_K_cm²": {"HSE06": 5.4e-15, "DD-r²SCAN": 1.9e-14, "HISS": 1.2e-14, "r²SCAN": 1.8e-16}, "its_range_among_the_hybrids_in_decades": 0.5, "in_HSE06": {"coupling_eV_per_u½Å": 0.017, "coupling_taken_at": "Mg_In–Mg_In(+1)", "Sommerfeld_factor_at_300_K": 1.0, "coefficient_at_300_K_cm³_per_s": 2.8e-08, "cross_section_cm²": {"150 K": 6.6e-15, "450 K": 4.7e-15}, "its_activation_energy_near_300_K_eV": -0.01}}, "agreement_between_methods": {"the_level_lies": {"in the gap's lower half": "HSE06, DD-r²SCAN, HISS and r²SCAN"}, "the_lower_barrier_on_the_curves_is": {"the hole's": "HSE06, DD-r²SCAN and HISS"}, "the_electron's_capture_is": {"inverted": "HSE06, DD-r²SCAN, HISS and r²SCAN"}, "the_hole's_capture_is": {"not inverted": "HSE06, HISS and r²SCAN", "inverted": "DD-r²SCAN"}, "range_of_λ_among_the_hybrids_as_percent_of_its_mean": 33}, "atoms_in_HSE06": {"orbital_that_takes_the_carrier": "By Löwdin's projections at x = 0.5 and one k-point, which can make like atoms differ, it has 46% on O8 (mostly p), 17% on O9 (mostly p) and 12% on O10 (mostly p), and 3% on the half of the atoms that is furthest from the defect.", "bonds_and_near_distances_that_change_most_Å_from_+1_to_0": ["In2–O8 2.415 → 2.180", "O8–O9 2.61 → 2.81", "In3–O8 2.252 → 2.132", "In1–O9 2.235 → 2.142", "In2–O12 2.147 → 2.233", "In3–O13 2.199 → 2.280", "O7–Mg1 2.096 → 2.171"], "columns": "atom | place at x = 0, in Å from the defect's middle | move to x = 1, in Å | moments at x = 0 and 1, in μB | Bader charges likewise", "nearest_atoms": ["Mg1 | 1.21 -1.31 -0.26 | -0.07 0.04 0.12 | 0.00 0.00 | 1.75 1.75", "Mg2 | -1.21 1.31 0.26 | 0.10 0.02 0.05 | 0.00 0.00 | 1.76 1.76", "O1 | 2.62 -2.15 0.85 | 0.00 0.00 0.01 | 0.00 0.00 | -1.39 -1.39", "O2 | 2.44 -0.19 -1.41 | -0.02 0.00 0.03 | 0.00 0.00 | -1.38 -1.38", "O3 | -2.55 2.55 1.19 | 0.01 0.01 0.01 | 0.00 0.00 | -1.37 -1.37", "O4 | -0.68 0.82 -1.67 | 0.01 0.02 0.01 | 0.00 0.00 | -0.77 -0.78", "O5 | -1.67 1.91 -1.68 | 0.01 0.02 0.01 | 0.00 0.00 | -0.79 -0.79", "O6 | -2.47 -0.21 0.89 | -0.01 0.01 -0.02 | 0.01 0.00 | -1.37 -1.37", "O7 | 0.28 -2.39 -1.80 | 0.00 0.01 0.01 | 0.00 0.00 | -1.38 -1.37", "O8 | 0.35 0.17 1.07 | -0.04 -0.03 0.11 | 0.65 0.00 | -1.03 -1.47", "O9 | 0.21 2.77 0.86 | -0.01 0.17 0.01 | 0.17 0.00 | -1.28 -1.37", "O10 | -0.13 -2.46 0.93 | 0.00 -0.15 0.01 | 0.11 0.00 | -1.31 -1.37", "In1 | -1.14 3.85 2.27 | 0.02 0.04 -0.01 | 0.00 0.00 | 1.97 1.97", "In2 | -1.21 -1.22 2.28 | 0.11 0.05 -0.06 | 0.01 0.00 | 1.96 1.97", "In3 | 1.44 1.71 2.29 | -0.07 -0.05 -0.07 | 0.00 0.00 | 1.96 1.96", "O11 | 2.49 0.16 3.23 | 0.02 0.00 0.01 | 0.01 0.00 | -1.31 -1.31", "O12 | -2.58 -2.54 3.28 | 0.04 0.01 -0.03 | 0.00 0.00 | -1.31 -1.31", "O13 | 2.61 2.93 3.70 | -0.02 -0.01 -0.02 | 0.00 0.00 | -1.31 -1.31"]}, "curves_in_HSE06": {"columns": "x | Q in u½Å | the cell's energy in eV above its own minimum, of Mg_In–Mg_In(+1) | of Mg_In–Mg_In(0). Brackets mark a point that the curve leaves out, as one charge's electrons are changing their state there or before it, and a dash one that wasn't obtained.", "points": ["-1.93 | -5.35 | 2.598 | (5.983)", "-1.43 | -3.95 | 1.401 | (4.568)", "-0.95 | -2.62 | 0.608 | 3.206", "-0.49 | -1.35 | 0.158 | 1.988", "0.00 | 0.00 | 0.000 | 0.942", "0.25 | 0.69 | 0.037 | 0.543", "0.50 | 1.38 | 0.140 | 0.247", "0.75 | 2.08 | 0.284 | 0.063", "1.00 | 2.77 | (0.431) | 0.000", "1.37 | 3.80 | (0.664) | 0.152", "1.74 | 4.81 | – | 0.617", "2.09 | 5.79 | – | 1.420", "2.45 | 6.78 | – | 2.626"]}, "host_crystal": {"primitive_cell_Å": ["5.0785 5.0785 5.0785", "5.0785 -5.0785 -5.0785", "-5.0785 5.0785 -5.0785"], "supercell_matrix": [[-1, 1, 0], [-1, -1, -2], [-1, -2, -1]], "nearest_image_Å": 14.4, "means_over_directions_in_r²SCAN": {"optical_permittivity": 4.31, "static_permittivity": 10.5, "mean_longitudinal_optical_phonon_meV": 70}, "masses_of_one_band_and_valley_in_HSE06": {"electron": {"density_of_states": 0.22, "harmonic_mean": 0.22}, "hole": {"density_of_states": 5.0, "harmonic_mean": 4.4}}}, "notes_on_the_results": {"notes_with_values_in_HSE06_unless_they_name_another_method": ["The search for starts, in HSE06 or r²SCAN, met a state well under its own lowest Mg_In–Mg_In(+1), at this charge or another, in which the host had rearranged further or another defect had formed. That state wasn't taken as a start.", "In DD-r²SCAN and HISS the carrier changes its orbital on the defect between the minima. The curves keep to one orbital, so barriers beyond that change are less sure.", "With no defect, this host traps two holes in HSE06 as an O–O bond, and this level is little deeper than that, if at all. "]}, "run_times": ["HSE06 relaxation and search for lower electronic states in our DFT code, 3 runs (160 atoms): 24 to 34 s each on one H100.", "HSE06 in our DFT code: both charges' relaxations, the points of both curves, and the searches for lower electronic states (160 atoms): 216 s on one H100.", "HSE06 relaxation of the perfect supercell, and band edges in the primitive cell, in our DFT code (160 atoms): 18 s on one H200.", "HSE06 electron–phonon couplings with the band edges in our DFT code (160 atoms): 242 s on one H100.", "DD-r²SCAN in our DFT code: both charges' relaxations, the points of both curves, and the searches for lower electronic states (160 atoms): 321 s on one H100.", "DD-r²SCAN relaxation of the perfect supercell, and band edges in the primitive cell, in our DFT code (160 atoms): 17 s on one H100.", "HISS in our DFT code: both charges' relaxations, the points of both curves, and the searches for lower electronic states (160 atoms): 288 s on one H100.", "HISS relaxation of the perfect supercell, and band edges in the primitive cell, in our DFT code (160 atoms): 38 s on one H200.", "r²SCAN in our DFT code: both charges' relaxations, the points of both curves, and the searches for lower electronic states (160 atoms): 831 s on 32 vCPUs (Intel Xeon 6975P-C).", "r²SCAN relaxation of the perfect supercell, and band edges in the primitive cell, in our DFT code (160 atoms): 28 s on 32 vCPUs (AMD EPYC)."]}